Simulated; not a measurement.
{"material": "amorphous Ge₃₄Sb₁₉Te₄₇", "nominal_atomic_percent": {"Ge": 34.0, "Sb": 19.0, "Te": 47.0}, "how_its_cells_were_made": "A learned potential (a NEP) cooled 6 melts of about 100 atoms (starting temperature 1200 K) at 0.7 K/ps, under 0.3 GPa, and another, PET-MAD, annealed them. VASP, in r²SCAN+rVV10 without spin, then relaxed each glass's atoms and volume at 0 K. The melts were cooled under a load, which was chosen to bring six trial glasses near their measured densities. So fast a quench leaves more disorder than a real glass has, and the composition may really crystallise or unmix.", "cell": "Number 5 of 6. One cell's values scatter about the glass's.", "atoms_in_the_cell": {"Ge": 33, "Sb": 18, "Te": 46}, "structure": {"method": "A learned potential's quench, last relaxed in r²SCAN+rVV10 by our DFT code.", "cubic_cell_side_angstrom": 14.488, "positions_angstrom": {"Ge": [[9.52, 1.16, 7.91], [10.22, 6.84, 2.66], [8.53, 13.02, 1.37], [6.7, 9.83, 3.05], [3.27, 1.78, 9.76], [1.37, 6.25, 3.13], [1.36, 8.69, 10.53], [7.76, 7.21, 9.19], [12.51, 11.37, 1.21], [3.03, 14.12, 11.1], [0.56, 13.81, 11.52], [3.56, 1.48, 5.75], [14.09, 10.09, 4.94], [4.25, 2.21, 1.76], [8.47, 8.48, 2.0], [7.99, 10.22, 12.63], [12.35, 11.01, 12.38], [9.37, 2.57, 0.37], [9.19, 4.57, 2.13], [5.66, 13.71, 8.01], [13.7, 13.56, 4.25], [12.76, 4.69, 0.88], [2.5, 8.29, 0.05], [8.15, 7.46, 13.06], [14.19, 8.07, 3.43], [0.99, 4.76, 5.06], [0.08, 1.65, 7.58], [9.07, 13.15, 10.53], [5.81, 13.62, 3.94], [11.67, 6.89, 0.67], [11.03, 1.41, 5.91], [11.18, 4.78, 9.7], [0.64, 4.99, 1.1]], "Sb": [[7.87, 10.72, 5.28], [7.78, 3.25, 8.24], [9.45, 5.09, 6.26], [4.44, 8.73, 3.98], [4.48, 8.61, 8.32], [6.4, 1.41, 13.15], [14.49, 6.21, 7.18], [9.05, 3.48, 10.84], [13.64, 4.84, 11.11], [1.06, 10.39, 8.41], [13.98, 0.06, 13.88], [3.42, 4.18, 6.02], [3.82, 6.58, 2.18], [4.09, 11.09, 12.99], [3.38, 6.9, 10.48], [11.93, 3.46, 3.16], [2.56, 3.09, 12.83], [5.91, 6.24, 7.48]], "Te": [[5.97, 1.35, 9.99], [4.14, 11.87, 10.24], [1.85, 4.84, 8.85], [10.7, 6.91, 12.77], [1.32, 12.01, 5.05], [8.75, 13.28, 4.23], [8.38, 13.19, 7.94], [13.06, 9.61, 7.32], [13.59, 8.73, 0.94], [12.83, 14.11, 6.89], [11.96, 11.3, 3.95], [13.66, 12.05, 10.13], [13.45, 7.73, 10.69], [10.78, 0.64, 10.23], [11.98, 3.68, 7.31], [3.04, 0.22, 3.53], [4.89, 4.28, 3.49], [5.23, 11.6, 5.83], [1.42, 5.75, 13.2], [2.41, 0.07, 7.67], [3.87, 0.02, 13.62], [6.14, 1.08, 5.99], [0.52, 12.61, 1.16], [6.09, 11.8, 1.44], [7.14, 1.17, 1.52], [4.77, 8.34, 12.94], [11.5, 13.45, 13.24], [14.46, 2.53, 4.13], [1.51, 2.52, 0.97], [2.05, 8.05, 6.43], [6.94, 9.64, 9.6], [10.13, 10.69, 10.8], [11.99, 6.95, 4.55], [10.34, 7.15, 8.77], [5.01, 3.98, 13.85], [7.75, 13.12, 12.78], [7.25, 7.23, 5.28], [7.16, 5.68, 11.27], [2.75, 10.15, 2.08], [7.32, 6.28, 0.9], [1.35, 10.2, 12.77], [14.4, 1.62, 10.31], [12.26, 3.34, 13.23], [9.65, 10.23, 0.45], [11.21, 1.12, 1.77], [8.38, 3.36, 4.31]]}}, "density": {"method": "The volume that VASP's r²SCAN+rVV10 gave after the learned potential's quench.", "known_error": "It was about 4% under the measured density in 32 chalcogenide glasses and films.", "g_per_cm3": 5.71}, "thermal_conductivity": {"method": "Calculated by the harmonic theory of Allen and Feldman, in r²SCAN+rVV10 without spin, by our plane-wave PAW DFT code. That relaxed the cell's atoms again at its volume, to 0.003 eV/Å, and found its force constants by perturbation theory, at 300 eV and Γ. They were interpolated to 4×4×4 wavevectors. The long-ranged forces of the Born charges are left out in this cell, where the filled and empty levels at that k-point, which may be a defect's, lie within 0.5 eV, and the levels there are smeared by 0.05 eV. A mode's diffusivity sums its couplings to the others by the heat flux, and we gave that sum's delta function a Gaussian's standard deviation of 0.31 meV, which is four spacings of the lower half of the modes. The modes have Bose–Einstein statistics, and the structure is frozen at every temperature. Anharmonicity, the long free paths of sound waves, any electrons' heat and a film's interfaces are left out.", "known_error": "It usually reads low, and it failed its check on changes. For about 35 chalcogenide glasses and films at room temperature, it gave a median of about 0.75 of the measured value, and 0.6 to 1.15 for eight in ten. Most bulk selenides read about 0.7, as did Ge₂Sb₂Te₅, the best-measured film, while one laboratory's films and two Te-rich glasses mostly read high. It followed the changes among bulk Ge–Ga–Se glasses, but among like tellurides it did worse than assuming none. Other temperatures are unchecked, and many such glasses soften or crystallise below 600 K.", "cautions": ["Some of these results are doubtful; see the notes after them."], "at_300_k_w_per_m_k": 0.173, "along_x_y_and_z_at_300_k_w_per_m_k": [0.173, 0.166, 0.179], "by_temperature_w_per_m_k": {"100 K": 0.162, "150 K": 0.169, "200 K": 0.171, "250 K": 0.172, "300 K": 0.173, "400 K": 0.174, "500 K": 0.174, "600 K": 0.174}, "notes_on_the_results": {"cautions": ["In this cell, some interpolated modes away from Γ are imaginary, and are left out."]}}, "run_times": ["r²SCAN+rVV10 relaxation, perturbation theory and Allen–Feldman sums in our DFT code (97 atoms): 862 s on 16 vCPUs (AMD EPYC)."]}